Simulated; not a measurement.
{"formula": "Pd2Ga", "space_group": "Pnma", "property": "relaxed structure and ground state", "method": {"name": "HSEsol", "program": "dft", "in_general": "The crystal is relaxed with density functional theory in a plane-wave PAW code, using HSEsol, a hybrid of PBEsol with a quarter of exact exchange at short range, with spin. DFT starts from a learned potential's guess (PET-MAD or PET-OMat) where that lies near the starting structure, and from the starting structure too where the guess goes far. A few collinear magnetic orders are tried wherever a moment survives, and the relaxation keeps the starting symmetry unless such an order lowers it. All this is at 0 K, for perfectly ordered crystals, without zero-point energy, spin–orbit coupling, a Hubbard U or long-range dispersion forces. Here r²SCAN relaxes each crystal first and searches its magnetic orders. HSEsol then relaxes it again on a coarser k-mesh, and its energy is corrected to the usual mesh by the change that r²SCAN shows between the two. In HSE06, where we tested it, that leaves an error of about 2 meV per atom in an insulator, and up to 20 in a metal. Where both functionals give a crystal no moments and a gap of over 0.15 eV, and r²SCAN shows that the coarser mesh displaces its structure, that is corrected in the same way.", "caveats": ["HSEsol keeps HSE06's screening length, which HSE06's authors chose partly by its agreement with 13 solids' measured band gaps."]}, "notes": ["HSEsol began from r²SCAN's result, and ran on a coarser k-mesh. Its energy is corrected to the usual mesh by the change that r²SCAN shows between the two, which in a metal leaves it uncertain by 5 to 20 meV per atom."], "structure": {"cell": {"a": 5.496, "b": 4.019, "c": 7.707}, "sites": [["Pd", "4c", 0.0422, 0.25, 0.2065], ["Pd", "4c", 0.1632, 0.25, 0.5661], ["Ga", "4c", 0.2065, 0.25, 0.8915]], "relaxed_in": "HSEsol", "starting_structure": "a measured one from the Crystallography Open Database", "before_relaxation": {"space_group": "Pnma", "cell": {"a": 5.483, "b": 4.056, "c": 7.786}, "sites": [["Pd", "4c", 0.0429, 0.25, 0.2106], ["Pd", "4c", 0.1651, 0.25, 0.5666], ["Ga", "4c", 0.2016, 0.25, 0.8932]]}}, "values": {"volume_Å3_per_atom": 14.19, "density_g_per_cm3": 11.02, "formation_energy_eV_per_atom": -0.813, "band_gap_eV": 0.0, "magnetic_order": "none"}, "measured": ["Measured at 295 K: a = 5.483 Å, b = 4.056 Å and c = 7.786 Å (Kovnir et al., Zeitschrift für Kristallographie - New Crystal Structures 223, 7, 2008; COD 8102983). The relaxed volume is 1.7% smaller. In the measured cell, the relaxed fractional coordinates put every atom within 0.04 Å of its measured place."], "notes_on_the_results": {"notes": ["Relaxed Pd₂Ga: space group Pnma, 12 atoms in the primitive cell, 14.19 Å³ per atom, 11.02 g/cm³", "Neighbours: Pd1 has 5 Ga (2 at 2.54, 1 at 2.59 and 2 at 2.82 Å) and 8 Pd at 2.80 to 2.96 Å. Pd2 has 5 Ga (3 at 2.52, 1 at 2.53 and 1 at 3.00 Å) and 8 Pd at 2.80 to 2.96 Å. Ga has 10 Pd at 2.52 to 3.00 Å. The shortest Ga–Ga distance is 3.46 Å.", "Formation energy: −0.813 eV per atom, from fcc Pd (space group Fm-3m, ferromagnetic in the lowest state that our search found in HSEsol, unlike the real metal) and α-Ga (space group Cmce).", "Magnetism: no moments. No lower state with moments came from a search in r²SCAN, or from a start with high spins in HSEsol.", "r²SCAN had relaxed the crystal to 14.60 Å³ per atom.", "Band gap (HSEsol): none, so it is a metal."]}, "run_times": {"this_calculation": ["r²SCAN single point, 6 runs (12 atoms): from 6 s (90 k-points) to 19 s (490 k-points) on 4 vCPUs (AMD EPYC), summing to 69 s.", "r²SCAN single point (12 atoms, 540 k-points): 16 s on 16 vCPUs (Intel Xeon).", "r²SCAN relaxation, 2 runs (12 atoms, 5 steps): 16 s (210 k-points) and 22 s (490 k-points) on 16 vCPUs (Intel Xeon).", "HSEsol single point, 3 runs (12 atoms, 90 k-points): from 2.0 min to 3.3 min (spin-polarised) on 16 vCPUs, summing to 7.7 min.", "HSEsol relaxation (12 atoms, 90 k-points, 5 steps): 5.7 min on 16 vCPUs (AMD EPYC).", "Together these used 3.9 vCPU-hours."]}}